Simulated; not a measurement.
{"formula": "BeS", "space_group": "F-43m", "property": "an error bar on a formation energy", "method": {"name": "BEEF-vdW's ensemble, starting from the crystal as relaxed in r²SCAN", "program": "VASP 6.6.1", "settings": {"compare": "elements"}, "run_in": "BEEF-vdW", "as_run": ["Energies in BEEF-vdW, by VASP. Each spread is one standard deviation over its ensemble of functionals, with the structures and densities held.", "The crystal was relaxed again in BEEF-vdW, and its volume grew by 1.0%."], "by_quantity": ["formation energy: BEEF-vdW, with its ensemble's spread"], "in_general": "The crystal, its elements and competing phases are relaxed in BEEF-vdW, a trained functional with an ensemble of variants (Wellendorff et al., 2012). Of our 124 nonmagnetic compounds, 65% had a measured enthalpy within one spread. BEEF-vdW's formation enthalpies were 0.18 eV per atom too shallow for insulators, 0.12 for carbides, nitrides and borides, and about right for intermetallics. The spread misses errors that all variants share, as in NiO. VASP gives the energies, their parts, forces and stresses, and ASE makes the ensemble's members from the parts. Our own scripts step the structures to their minima, take differences between phases, and work out the members' spread and shares."}, "notes": ["Energies in BEEF-vdW, by VASP. Each spread is one standard deviation over its ensemble of functionals, with the structures and densities held.", "It wasn't set against any competing phase."], "structure": {"cell": {"a": 4.869}, "sites": [["Be", "4a", 0, 0, 0], ["S", "4c", 0.25, 0.25, 0.25]], "relaxed_in": "r²SCAN", "starting_structure": "a measured one from the Crystallography Open Database"}, "values": {"formation_energy_in_BEEF-vdW_in_eV_per_atom": -1.083, "spread_of_the_formation_energy_over_BEEF-vdW's_ensemble_in_eV_per_atom": 0.211}, "notes_on_the_results": {"notes": ["The crystal was relaxed again in BEEF-vdW, and its volume grew by 1.0%.", "Formation energy: −1.083 eV per atom, with a spread of 0.211, from hcp Be (space group P6_3/mmc) and orthorhombic S₈ (space group Fddd)."], "on_the_method": {"uncertainty_of_the_calculation": {"formation energy": "0.21 eV per atom"}}}, "run_times": {"this_calculation": ["VASP, BEEF-vdW single point, 2 runs (2 atoms): 6 s (6×6×6 k-mesh, light settings) and 19 s (9×9×9 k-mesh) on 16 vCPUs.", "The learned potential PET-OMat, finite-difference Hessian to precondition DFT's relaxation (2 atoms): 7 s on 4 vCPUs (Intel Xeon).", "VASP, BEEF-vdW relaxation (2 atoms, 6×6×6 k-mesh, 3 steps): 17 s on 16 vCPUs (AMD EPYC).", "VASP, BEEF-vdW single point with its error ensemble, 2 runs (2 atoms): 12 s (7,935 k-points) and 13 s (9×9×9 k-mesh) on 16 vCPUs (AMD EPYC).", "VASP, BEEF-vdW single point with its error ensemble (32 atoms, 32 k-points): 2.8 min on 32 vCPUs (AMD EPYC).", "Together these used 1.8 vCPU-hours."]}}